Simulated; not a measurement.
{"material": "amorphous Zr₇₆Si₁₃Al₁₁ oxide", "family": "amorphous high-κ oxides", "design": {"base": "Zr", "second": "Si", "second_percent": 13, "third": "Al", "third_percent": 11, "fourth": null, "fourth_percent": 0, "nitrogen": 0}, "nominal_atomic_percent": {"Al": 3.74, "O": 66.04, "Si": 4.41, "Zr": 25.81}, "method": "One cell of this glass, which learned potentials quenched from the melt and DFT then relaxed. One cell's values scatter about the glass's. Springs kept the hot anions from pairing. So fast a quench leaves more disorder than a real glass has, and the composition may really crystallise or unmix. VASP then calculated the cells in r²SCAN+rVV10 at one k-point, without spin. A cell counts as relaxed if no force is over 0.15 eV/Å. A learned potential proposes how the ions follow a strain or a field, and directions in which it slides are pinned. That can leave one cell's modulus a fifth too high. The moduli are Voigt's averages, an upper bound. Neighbours are counted within 1.32 times the cation's usual distance to its three nearest anions, and their means are over the cations. The mean bond length averages each kind of bond's median. The formation energy is from the elements' crystals and molecules, whose runs had their own cutoff and k-meshes, with no correction. The electrons' responses are plain r²SCAN's. The spectrum is of independent electrons on a finer mesh, with the empty bands raised by HSE06's shift. Tauc's line is fitted where α is 30,000 to 200,000 per cm, and no gap is given where it ends well below the cells' lowest transitions. The index is at 633 nm, from ε∞ in a finite field, with that spectrum's dispersion.", "check_against_measurements": {"summary": "Against measurements on dense films and bulk glasses of oxides and oxynitrides, this method's mean error, and its root-mean-square error in a change, were: density 1% low and 5% (45 cases); Young's modulus 18% low and 21% (29 cases); index 1% high and 3% (34 cases); dielectric constant κ 3% low and 37% (76 cases); Tauc gap 13% low and 23% (31 cases, and 1 with no value). Over amorphous materials of all sorts, they were 1% high and 2% for 50 bond lengths, and 1% high and 13% for 53 coordination numbers. No formation energy or thermal conductivity was compared.", "properties": {"density": {"bar": "met", "least_change_taken_as_resolved": "12%"}, "Young's modulus": {"bar": "missed, with an error in a change of 21% (23% among films), against a bar of 11% and 64% for predicting no change", "least_change_taken_as_resolved": "26%"}, "refractive index": {"bar": "missed, with an error in a change of 4.1% among films, against a bar of 3.5% and 19% for predicting no change", "least_change_taken_as_resolved": "7%"}, "dielectric constant κ": {"bar": "missed, with an error in a change of 37% (45% among films), against a bar of 15% and 90% for predicting no change", "least_change_taken_as_resolved": "57%"}, "Tauc gap": {"bar": "missed, with an error in a change of 23%, against a bar of 9% and 39% for predicting no change", "least_change_taken_as_resolved": "26%"}, "mean bond length": {"bar": "missed, with an error in a change of 2.7% among films, against a bar of 2% and 22% for predicting no change", "least_change_taken_as_resolved": "4%"}, "mean coordination number": {"bar": "missed, with an error in a change of 13% (15% among films), against a bar of 10% and 69% for predicting no change", "least_change_taken_as_resolved": "17%"}}}, "known_limit": "In the comparison with measurements, five of nine films with much La or Zr had a calculated κ of 1.6 to 1.8 times the measured one, though two of LaLuO₃ had a third too little. So a rise in κ that comes from adding either may not be real.", "atoms_in_the_cell": {"Al": 4, "O": 68, "Si": 5, "Zr": 26}, "density_g_per_cm3": 4.824, "youngs_modulus_gpa": 125.978, "mean_coordination": 5.971, "mean_bond_length_angstrom": 2.075, "formation_energy_ev_per_atom": -3.49, "static_dielectric_constant": 17.229, "refractive_index": 2.045, "tauc_gap_ev": 5.173, "bulk_modulus_gpa": 114.944, "shear_modulus_gpa": 47.815, "electronic_dielectric_constant": 4.055, "hse06_gap_between_levels_at_gamma_ev": 5.036, "failures": [], "structure_from_the_learned_potential": {"cubic_cell_side_angstrom": 10.875, "positions_angstrom": {"Al": [[2.727, 6.391, 5.864], [9.588, 2.149, 8.368], [2.819, 9.753, 4.2], [6.851, 1.077, 9.826]], "O": [[8.775, 7.976, 8.542], [2.477, 7.111, 10.032], [8.04, 8.891, 5.52], [5.882, 0.221, 0.154], [8.511, 3.746, 8.594], [1.895, 4.85, 5.475], [0.811, 1.181, 5.504], [9.222, 4.405, 5.307], [2.519, 7.062, 4.232], [2.668, 0.649, 3.734], [1.98, 9.046, 2.641], [9.847, 9.19, 3.348], [10.643, 2.588, 10.48], [10.69, 6.982, 5.333], [2.645, 3.735, 1.651], [6.638, 2.941, 10.736], [3.257, 2.222, 5.942], [6.733, 3.812, 4.722], [0.358, 7.601, 1.288], [7.175, 10.273, 8.874], [4.685, 4.94, 0.185], [3.117, 10.308, 6.029], [9.058, 6.759, 2.976], [6.143, 8.492, 10.744], [4.147, 5.397, 2.924], [1.676, 4.709, 9.171], [8.587, 1.422, 9.757], [5.98, 1.488, 5.512], [9.724, 4.95, 10.482], [4.408, 3.002, 3.701], [0.619, 5.668, 2.81], [2.596, 0.976, 8.235], [4.484, 6.533, 5.728], [6.403, 7.851, 2.304], [6.561, 5.036, 1.997], [7.66, 5.766, 7.065], [9.846, 10.364, 6.35], [8.671, 1.489, 1.529], [4.461, 9.195, 3.64], [0.022, 0.864, 8.633], [1.574, 2.848, 3.759], [8.647, 0.754, 4.125], [6.564, 1.98, 2.934], [1.07, 9.503, 4.848], [4.105, 5.543, 8.521], [6.82, 6.661, 4.358], [4.214, 7.613, 1.388], [0.628, 8.876, 7.666], [0.388, 0.71, 2.1], [8.303, 6.946, 0.18], [3.526, 10.089, 0.614], [4.451, 10.17, 8.664], [2.077, 6.635, 7.417], [5.798, 4.01, 7.339], [5.999, 10.275, 6.676], [0.059, 3.22, 7.584], [9.096, 4.253, 2.04], [7.126, 10.252, 2.62], [8.461, 1.776, 6.971], [10.22, 6.13, 7.739], [1.891, 1.351, 10.828], [3.528, 2.879, 9.652], [1.019, 9.779, 10.477], [5.916, 8.007, 8.027], [4.179, 1.758, 1.226], [9.231, 9.921, 0.36], [5.523, 1.647, 8.732], [6.558, 5.703, 9.493]], "Si": [[5.804, 2.528, 4.301], [5.861, 9.579, 8.15], [2.551, 6.032, 8.852], [7.763, 0.886, 2.695], [2.182, 1.805, 4.852]], "Zr": [[8.616, 5.871, 9.018], [1.099, 10.662, 7.131], [2.268, 4.793, 3.388], [8.075, 8.844, 10.201], [1.485, 2.728, 9.184], [10.723, 0.017, 3.931], [7.951, 5.085, 3.577], [3.906, 0.776, 10.148], [8.753, 3.143, 0.24], [5.265, 3.807, 9.332], [2.147, 8.491, 0.578], [4.324, 0.769, 6.907], [7.901, 0.065, 6.004], [9.996, 6.03, 1.26], [10.677, 0.39, 10.846], [4.859, 3.663, 1.713], [0.589, 7.76, 3.467], [7.677, 3.717, 6.657], [5.3, 9.538, 1.467], [7.932, 8.369, 3.59], [5.691, 6.192, 7.325], [5.944, 6.51, 0.555], [2.272, 1.779, 1.916], [0.03, 4.916, 6.376], [9.922, 8.164, 6.795], [4.818, 7.151, 3.617]]}}, "structure_relaxed_by_dft": {"cubic_cell_side_angstrom": 10.848, "positions_angstrom": {"Al": [[2.725, 6.382, 5.835], [9.565, 2.141, 8.348], [2.808, 9.737, 4.199], [6.834, 1.079, 9.808]], "O": [[8.755, 7.964, 8.522], [2.491, 7.121, 9.975], [8.038, 8.853, 5.515], [5.884, 0.214, 0.161], [8.475, 3.727, 8.585], [1.923, 4.83, 5.446], [0.794, 1.184, 5.496], [9.203, 4.381, 5.291], [2.525, 7.044, 4.2], [2.643, 0.655, 3.735], [1.944, 9.054, 2.651], [9.821, 9.171, 3.34], [10.608, 2.591, 10.454], [10.684, 6.944, 5.314], [2.639, 3.731, 1.626], [6.604, 2.917, 10.724], [3.24, 2.234, 5.94], [6.7, 3.815, 4.713], [0.376, 7.575, 1.276], [7.159, 10.255, 8.844], [4.665, 4.929, 0.177], [3.11, 10.286, 6.016], [9.044, 6.745, 2.967], [6.108, 8.473, 10.7], [4.178, 5.376, 2.909], [1.654, 4.711, 9.16], [8.568, 1.413, 9.736], [5.952, 1.493, 5.515], [9.698, 4.942, 10.448], [4.367, 2.992, 3.685], [0.624, 5.647, 2.799], [2.595, 0.976, 8.22], [4.475, 6.55, 5.707], [6.389, 7.818, 2.284], [6.576, 5.004, 1.963], [7.645, 5.75, 7.034], [9.82, 10.329, 6.37], [8.644, 1.487, 1.527], [4.448, 9.194, 3.631], [0.025, 0.863, 8.615], [1.561, 2.852, 3.743], [8.633, 0.758, 4.126], [6.535, 1.975, 2.939], [1.058, 9.474, 4.871], [4.084, 5.516, 8.472], [6.811, 6.642, 4.346], [4.19, 7.602, 1.395], [0.636, 8.837, 7.667], [0.381, 0.716, 2.086], [8.275, 6.931, 0.181], [3.51, 10.079, 0.635], [4.43, 10.132, 8.656], [2.039, 6.602, 7.374], [5.784, 3.997, 7.302], [5.971, 10.234, 6.658], [0.052, 3.219, 7.564], [9.094, 4.235, 2.038], [7.105, 10.225, 2.63], [8.439, 1.763, 6.961], [10.187, 6.104, 7.712], [1.88, 1.351, 10.796], [3.522, 2.875, 9.635], [1.019, 9.755, 10.451], [5.921, 7.973, 8.021], [4.172, 1.74, 1.225], [9.205, 9.894, 0.385], [5.518, 1.643, 8.696], [6.538, 5.677, 9.459]], "Si": [[5.765, 2.533, 4.301], [5.839, 9.543, 8.139], [2.536, 6.021, 8.815], [7.744, 0.887, 2.699], [2.163, 1.821, 4.85]], "Zr": [[8.592, 5.866, 8.994], [1.096, 10.621, 7.117], [2.289, 4.781, 3.359], [8.049, 8.827, 10.183], [1.479, 2.727, 9.169], [10.706, 0.022, 3.912], [7.941, 5.061, 3.566], [3.876, 0.764, 10.121], [8.724, 3.143, 0.238], [5.254, 3.793, 9.291], [2.149, 8.468, 0.577], [4.313, 0.783, 6.901], [7.881, 0.051, 6.014], [9.988, 6.007, 1.257], [10.645, 0.388, 10.822], [4.875, 3.643, 1.686], [0.582, 7.735, 3.461], [7.672, 3.698, 6.637], [5.291, 9.525, 1.467], [7.911, 8.344, 3.583], [5.68, 6.171, 7.288], [5.929, 6.496, 0.545], [2.267, 1.778, 1.909], [0.056, 4.908, 6.343], [9.899, 8.133, 6.784], [4.799, 7.147, 3.606]]}}, "run_times": ["melt and quench on the learned potential PET-MAD-S 1.6 (with VASP's single points, to correct its pressure), 6 runs (98 to 103 atoms): 6,033 to 8,290 s each on 4 vCPUs (AMD EPYC).", "r²SCAN+rVV10 relaxation in VASP, 6 runs (98 to 103 atoms): 272 to 501 s each on 16 vCPUs (AMD EPYC, Intel Xeon).", "r²SCAN response to a field in VASP, 4 runs (100 to 103 atoms): 1,033 to 2,156 s each on 16 vCPUs (AMD EPYC, Intel Xeon).", "r²SCAN+rVV10 force constants in VASP, 4 runs (100 to 103 atoms): 447 to 573 s each on 16 vCPUs (AMD EPYC, Intel Xeon).", "r²SCAN+rVV10 elastic constants in VASP, 6 runs (98 to 103 atoms): 648 to 1,233 s each on 16 vCPUs (AMD EPYC).", "HSE06 levels in VASP, 4 runs (100 to 103 atoms): 281 to 313 s each on 16 vCPUs (AMD EPYC).", "r²SCAN optical spectrum in VASP, 4 runs (100 to 103 atoms): 569 to 987 s each on 16 vCPUs (AMD EPYC, Intel Xeon)."]}